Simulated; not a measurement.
{"material": "amorphous Al₇₈Hf₂₂ oxide", "family": "amorphous high-κ oxides", "design": {"base": "Al", "second": "Hf", "second_percent": 22, "third": null, "third_percent": 0, "fourth": null, "fourth_percent": 0, "nitrogen": 0}, "nominal_atomic_percent": {"Al": 29.89, "Hf": 8.43, "O": 61.69}, "method": "One cell of this glass, which learned potentials quenched from the melt and DFT then relaxed. One cell's values scatter about the glass's. Springs kept the hot anions from pairing. So fast a quench leaves more disorder than a real glass has, and the composition may really crystallise or unmix. VASP then calculated the cells in r²SCAN+rVV10 at one k-point, without spin. A cell counts as relaxed if no force is over 0.15 eV/Å. A learned potential proposes how the ions follow a strain or a field, and directions in which it slides are pinned. That can leave one cell's modulus a fifth too high. The moduli are Voigt's averages, an upper bound. Neighbours are counted within 1.32 times the cation's usual distance to its three nearest anions, and their means are over the cations. The mean bond length averages each kind of bond's median. The formation energy is from the elements' crystals and molecules, whose runs had their own cutoff and k-meshes, with no correction. The electrons' responses are plain r²SCAN's. The spectrum is of independent electrons on a finer mesh, with the empty bands raised by HSE06's shift. Tauc's line is fitted where α is 30,000 to 200,000 per cm, and no gap is given where it ends well below the cells' lowest transitions. The index is at 633 nm, from ε∞ in a finite field, with that spectrum's dispersion.", "check_against_measurements": {"summary": "Against measurements on dense films and bulk glasses of oxides and oxynitrides, this method's mean error, and its root-mean-square error in a change, were: density 1% low and 5% (45 cases); Young's modulus 18% low and 21% (29 cases); index 1% high and 3% (34 cases); dielectric constant κ 3% low and 37% (76 cases); Tauc gap 13% low and 23% (31 cases, and 1 with no value). Over amorphous materials of all sorts, they were 1% high and 2% for 50 bond lengths, and 1% high and 13% for 53 coordination numbers. No formation energy or thermal conductivity was compared.", "properties": {"density": {"bar": "met", "least_change_taken_as_resolved": "12%"}, "Young's modulus": {"bar": "missed, with an error in a change of 21% (23% among films), against a bar of 11% and 64% for predicting no change", "least_change_taken_as_resolved": "26%"}, "refractive index": {"bar": "missed, with an error in a change of 4.1% among films, against a bar of 3.5% and 19% for predicting no change", "least_change_taken_as_resolved": "7%"}, "dielectric constant κ": {"bar": "missed, with an error in a change of 37% (45% among films), against a bar of 15% and 90% for predicting no change", "least_change_taken_as_resolved": "57%"}, "Tauc gap": {"bar": "missed, with an error in a change of 23%, against a bar of 9% and 39% for predicting no change", "least_change_taken_as_resolved": "26%"}, "mean bond length": {"bar": "missed, with an error in a change of 2.7% among films, against a bar of 2% and 22% for predicting no change", "least_change_taken_as_resolved": "4%"}, "mean coordination number": {"bar": "missed, with an error in a change of 13% (15% among films), against a bar of 10% and 69% for predicting no change", "least_change_taken_as_resolved": "17%"}}}, "atoms_in_the_cell": {"Al": 30, "Hf": 9, "O": 63}, "density_g_per_cm3": 5.065, "youngs_modulus_gpa": 152.484, "mean_coordination": 5.0, "mean_bond_length_angstrom": 1.901, "formation_energy_ev_per_atom": -3.354, "static_dielectric_constant": 10.99, "refractive_index": 1.803, "tauc_gap_ev": 5.724, "bulk_modulus_gpa": 137.84, "shear_modulus_gpa": 57.951, "electronic_dielectric_constant": 3.188, "hse06_gap_between_levels_at_gamma_ev": 5.644, "failures": [], "structure_from_the_learned_potential": {"cubic_cell_side_angstrom": 10.403, "positions_angstrom": {"Al": [[6.857, 5.495, 5.839], [3.3, 8.892, 1.666], [10.245, 7.992, 4.188], [7.315, 7.995, 4.295], [0.526, 2.02, 7.697], [9.65, 3.288, 10.335], [2.558, 3.499, 9.774], [8.951, 8.682, 7.081], [1.554, 4.275, 6.791], [3.661, 5.338, 1.88], [2.41, 6.714, 9.644], [6.716, 7.018, 1.358], [4.741, 5.344, 8.481], [4.167, 0.963, 8.968], [1.143, 0.409, 4.863], [1.507, 7.02, 6.667], [4.883, 8.337, 9.864], [1.613, 1.249, 0.73], [10.063, 3.129, 4.818], [7.126, 7.209, 8.511], [5.855, 2.764, 7.058], [3.532, 1.699, 5.868], [4.409, 9.681, 4.57], [5.303, 8.007, 6.549], [0.992, 3.858, 2.164], [9.718, 0.604, 2.923], [0.436, 7.084, 1.432], [2.599, 7.275, 3.678], [7.678, 4.296, 8.678], [10.036, 6.184, 8.786]], "Hf": [[2.231, 9.623, 7.731], [6.591, 10.31, 1.824], [6.527, 2.356, 4.062], [3.926, 1.858, 2.224], [9.775, 9.87, 10.066], [6.216, 3.983, 0.963], [4.104, 4.641, 5.235], [7.714, 1.32, 8.9], [8.684, 4.947, 3.051]], "O": [[5.932, 8.789, 4.981], [7.591, 6.209, 4.421], [2.399, 7.601, 8.149], [1.354, 7.39, 4.896], [3.268, 1.876, 10.188], [5.283, 6.308, 5.877], [8.828, 8.36, 5.235], [7.793, 5.642, 1.32], [6.617, 7.758, 10.145], [9.738, 1.937, 9.035], [7.144, 8.331, 2.538], [9.649, 3.769, 1.65], [7.767, 3.011, 10.188], [4.138, 3.764, 1.194], [1.776, 3.22, 8.216], [0.292, 4.389, 3.796], [8.384, 3.317, 4.51], [1.057, 3.062, 0.221], [9.288, 4.706, 9.28], [4.619, 3.977, 7.404], [4.506, 3.027, 3.783], [2.667, 5.626, 6.311], [4.054, 9.633, 8.986], [5.03, 9.34, 1.024], [8.939, 7.531, 8.554], [3.252, 1.067, 7.483], [0.484, 5.737, 7.337], [7.552, 2.923, 7.55], [0.227, 9.674, 3.788], [0.943, 0.64, 6.62], [0.46, 8.558, 7.006], [2.746, 0.15, 1.607], [2.666, 3.216, 5.666], [6.84, 3.903, 2.826], [7.822, 0.15, 0.179], [0.08, 3.236, 6.47], [10.319, 0.742, 1.252], [1.804, 7.873, 2.202], [5.273, 5.984, 1.52], [5.25, 0.5, 3.385], [2.006, 2.411, 2.321], [5.866, 1.867, 1.389], [0.141, 1.635, 4.105], [0.743, 6.535, 10.112], [2.918, 0.512, 4.689], [5.086, 7.114, 8.337], [3.446, 7.619, 0.303], [9.827, 8.403, 0.814], [7.45, 5.662, 7.492], [3.777, 8.963, 6.238], [8.787, 10.167, 8.107], [1.276, 0.003, 9.466], [3.226, 5.151, 9.431], [3.777, 8.54, 3.388], [3.499, 5.753, 3.623], [9.833, 6.789, 2.925], [7.963, 0.8, 3.154], [6.982, 8.379, 7.219], [5.731, 1.584, 8.561], [1.888, 5.302, 1.624], [6.152, 3.915, 5.501], [5.349, 1.591, 5.819], [6.127, 4.821, 9.462]]}}, "structure_relaxed_by_dft": {"cubic_cell_side_angstrom": 10.393, "positions_angstrom": {"Al": [[6.856, 5.483, 5.837], [3.293, 8.882, 1.664], [10.234, 7.987, 4.175], [7.307, 7.991, 4.295], [0.535, 2.008, 7.692], [9.638, 3.273, 10.328], [2.551, 3.499, 9.769], [8.942, 8.672, 7.068], [1.551, 4.269, 6.781], [3.661, 5.328, 1.878], [2.407, 6.703, 9.642], [6.715, 7.013, 1.358], [4.732, 5.339, 8.47], [4.16, 0.966, 8.959], [1.144, 0.405, 4.849], [1.508, 7.009, 6.659], [4.88, 8.332, 9.857], [1.608, 1.248, 0.728], [10.05, 3.123, 4.818], [7.115, 7.199, 8.503], [5.848, 2.761, 7.046], [3.525, 1.696, 5.86], [4.406, 9.672, 4.563], [5.297, 8.0, 6.541], [0.984, 3.855, 2.164], [9.711, 0.605, 2.919], [0.425, 7.083, 1.426], [2.594, 7.269, 3.675], [7.674, 4.285, 8.671], [10.021, 6.172, 8.774]], "Hf": [[2.235, 9.605, 7.72], [6.592, 10.303, 1.82], [6.518, 2.357, 4.041], [3.916, 1.852, 2.228], [9.758, 9.869, 10.047], [6.22, 3.985, 0.966], [4.103, 4.634, 5.22], [7.705, 1.317, 8.876], [8.669, 4.944, 3.054]], "O": [[5.924, 8.785, 4.977], [7.59, 6.206, 4.428], [2.399, 7.584, 8.145], [1.349, 7.386, 4.891], [3.269, 1.88, 10.185], [5.283, 6.301, 5.869], [8.822, 8.358, 5.225], [7.788, 5.632, 1.312], [6.611, 7.753, 10.137], [9.73, 1.926, 9.032], [7.139, 8.321, 2.54], [9.629, 3.753, 1.654], [7.758, 3.0, 10.177], [4.148, 3.757, 1.199], [1.776, 3.219, 8.211], [0.285, 4.388, 3.799], [8.372, 3.302, 4.498], [1.052, 3.054, 0.225], [9.281, 4.694, 9.277], [4.612, 3.974, 7.392], [4.491, 3.031, 3.789], [2.667, 5.618, 6.307], [4.065, 9.624, 8.966], [5.024, 9.343, 1.021], [8.927, 7.521, 8.546], [3.244, 1.066, 7.475], [0.474, 5.724, 7.32], [7.546, 2.92, 7.535], [0.229, 9.662, 3.772], [0.945, 0.631, 6.605], [0.458, 8.543, 7.01], [2.736, 0.148, 1.604], [2.658, 3.212, 5.659], [6.812, 3.937, 2.842], [7.809, 0.156, 0.177], [0.077, 3.222, 6.47], [10.302, 0.751, 1.247], [1.798, 7.863, 2.197], [5.268, 5.987, 1.51], [5.241, 0.495, 3.381], [2.004, 2.416, 2.326], [5.887, 1.881, 1.437], [0.139, 1.634, 4.101], [0.737, 6.53, 10.101], [2.919, 0.51, 4.675], [5.087, 7.105, 8.328], [3.438, 7.624, 0.299], [9.806, 8.4, 0.813], [7.447, 5.652, 7.488], [3.764, 8.946, 6.228], [8.784, 10.161, 8.087], [1.279, 0.008, 9.455], [3.225, 5.145, 9.426], [3.777, 8.529, 3.381], [3.497, 5.752, 3.616], [9.818, 6.782, 2.917], [7.959, 0.785, 3.158], [6.979, 8.369, 7.207], [5.722, 1.592, 8.552], [1.891, 5.287, 1.616], [6.151, 3.906, 5.493], [5.339, 1.586, 5.811], [6.123, 4.814, 9.447]]}}, "run_times": ["melt and quench on the learned potential PET-MAD-S 1.6 (with VASP's single points, to correct its pressure), 6 runs (99 to 102 atoms): 4,713 to 5,421 s each on 4 vCPUs (AMD EPYC, Intel Xeon).", "r²SCAN+rVV10 relaxation in VASP, 6 runs (99 to 102 atoms): 201 to 443 s each on 16 vCPUs (AMD EPYC, Intel Xeon).", "r²SCAN response to a field in VASP, 4 runs (99 to 102 atoms): 662 to 1,265 s each on 16 vCPUs (AMD EPYC).", "r²SCAN+rVV10 force constants in VASP, 4 runs (99 to 102 atoms): 501 to 636 s each on 16 vCPUs (AMD EPYC).", "r²SCAN+rVV10 elastic constants in VASP, 6 runs (99 to 102 atoms): 636 to 1,034 s each on 16 vCPUs (AMD EPYC, Intel Xeon).", "HSE06 levels in VASP, 4 runs (99 to 102 atoms): 103 to 195 s each on 16 vCPUs (AMD EPYC, Intel Xeon).", "r²SCAN optical spectrum in VASP, 4 runs (99 to 102 atoms): 310 to 731 s each on 16 vCPUs (AMD EPYC, Intel Xeon)."]}